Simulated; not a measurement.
{"formula": "TbMnO3", "space_group": "Pnma", "property": "relaxed structure and ground state", "method": {"name": "AM05", "program": "VASP 6.6.1", "in_general": "The crystal is relaxed with density functional theory in VASP, a plane-wave PAW code, using AM05, a GGA functional, with spin. DFT starts from a learned potential's guess (PET-MAD or PET-OMat) where that lies near the starting structure, and from the starting structure too where the guess goes far. A few collinear magnetic orders are tried wherever a moment survives, and the relaxation keeps the starting symmetry unless such an order lowers it. All this is at 0 K, for perfectly ordered crystals, without zero-point energy, spin–orbit coupling, a Hubbard U or long-range dispersion forces. VASP gives the energies, forces and stresses, and our own optimiser moves the atoms and the cell, with the stress corrected for the finite cutoff.", "caveats": ["Holding 4f in the core can leave false steps in formation energy against La and Lu, which keep it in the valence. We haven't measured them in AM05. A frozen 4f shell overstates the lanthanides' contraction. In our r²SCAN tests against measured cells, insulators' volumes were typically 2% too large with Pr or Nd and 1 to 2% too small with Dy to Tm, against 0.5% too large with Y, La or Lu.", "Tb's filled 4f level can really lie above the anions' bands, and narrow the gap greatly. Tb₂O₃'s measured optical gap is 3.8 eV (quoted by Gillen et al., arXiv:1208.0503), while in our test HSE06 gave 5.1 with that shell frozen.", "Our PAW files hold the 4f electrons of Tb in the core, as those of a trivalent ion, so its 4f moments and levels are left out unless a method treats that shell by name."]}, "notes": ["Tb is calculated as trivalent, with its 4f electrons held in the core, so their moment and levels are left out."], "caution": "Some of these results are doubtful; see the notes after them.", "values": {"volume_Å3_per_atom": 11.1, "density_g_per_cm3": 7.84, "band_gap_eV": 0.32, "least_direct_gap_eV": 0.44, "magnetic_order_without_4f_moments": "antiferromagnetic", "net_spin_moment_without_4f_moments_μB_per_formula_unit": 0.0, "largest_atomic_spin_moment_without_4f_moments_μB": 2.96}, "structure": {"cell": {"a": 5.829, "b": 7.303, "c": 5.214}, "sites": [["Tb", "4c", 0.0872, 0.25, 0.4792], ["Mn", "4a", 0, 0, 0], ["O", "4c", 0.468, 0.25, 0.6081], ["O", "8d", 0.1745, 0.5522, 0.7008]], "relaxed_in": "AM05", "starting_structure": "a measured one from the Crystallography Open Database", "before_relaxation": {"space_group": "Pnma", "cell": {"a": 5.856, "b": 7.401, "c": 5.302}, "sites": [["Tb", "4c", 0.081, 0.25, 0.4836], ["Mn", "4a", 0, 0, 0], ["O", "4c", 0.4694, 0.25, 0.6083], ["O", "8d", 0.1733, 0.5523, 0.7085]]}}, "measured": ["Measured at an unlisted temperature: a = 5.856 Å, b = 7.401 Å and c = 5.302 Å (Blasco et al., Physical Review B 62, 5609, 2000; COD 1525688). The relaxed volume is 3.4% smaller. In the measured cell, the relaxed fractional coordinates put every atom within 0.05 Å of its measured place."], "notes_on_the_results": {"notes": ["Relaxed TbMnO₃: space group Pnma, 20 atoms in the primitive cell, 11.10 Å³ per atom, 7.84 g/cm³", "Neighbours: Tb has 8 O at 2.26 to 2.54 Å [1 more O at 3.14 Å]. Mn has 6 O (2 at 1.90, 2 at 1.92 and 2 at 2.20 Å) [MnO₆ octahedron, uneven bonds, angles 87 to 93°]. O1 has 2 Mn at 1.92 Å (144° apart) and 2 Tb at 2.26 and 2.32 Å. O2 has 2 Mn at 1.90 and 2.20 Å and 3 Tb (1 at 2.30, 1 at 2.47 and 1 at 2.54 Å). The shortest Tb–Mn distance is 3.02 Å, Mn–Mn 3.65 Å and Tb–Tb 3.77 Å.", "Elemental O couldn't be calculated in AM05, so there is no formation energy.", "Holding 4f in the core can leave false steps in formation energy against La and Lu, which keep it in the valence. We haven't measured them in AM05. A frozen 4f shell overstates the lanthanides' contraction. In our r²SCAN tests against measured cells, insulators' volumes were typically 2% too large with Pr or Nd and 1 to 2% too small with Dy to Tm, against 0.5% too large with Y, La or Lu. Tb's filled 4f level can really lie above the anions' bands, and narrow the gap greatly. Tb₂O₃'s measured optical gap is 3.8 eV (quoted by Gillen et al., arXiv:1208.0503), while in our test HSE06 gave 5.1 with that shell frozen.", "Magnetism: antiferromagnetic, with no net moment. Spins are opposed in all of the Mn–Mn pairs at 3.65 Å and in half at 3.91 Å. The pairs that O bridges at over 140° are Mn–O–Mn at 3.65 Å (144°), all opposed; and Mn–O–Mn at 3.91 Å (145°), half opposed. The moments within atomic spheres, whose radii are about 0.4 of each atom's shortest bond and so grow with it, are Mn ±2.96; O2 ±0.06 and 0.00 μB. Tb's 4f moment is left out, since its 4f electrons are held in the core.", "This is the lowest state found from 26 collinear starts. On one structure close to the final one, rougher runs with fewer k-points give the states these energies in meV per Mn, by the share of Mn–Mn pairs that are opposed: this order (all at 3.65 Å, half at 3.91 Å and none at 5.83 Å), −48; all at 3.65 Å, half at 3.91 Å and all at 5.83 Å, −36; all at 3.65 Å, none at 3.91 Å and none at 5.83 Å, −36; all at 3.65 Å, all at 3.91 Å and none at 5.83 Å, −32; parallel, 0. With each relaxed and with the full k-points, this state lies 33 meV per Mn below parallel spins. The list leaves out further states, from −15.7 up. In the list, the state at 0 is a metal.", "This order shifts atoms by up to 0.02 Å, which is averaged out in the structure above.", "Band gap (AM05): 0.32 eV, indirect. The least direct gap is 0.44 eV. That is in the zone of the magnetic cell, which is twice as large as the crystal's primitive cell and folds its bands."]}, "run_times": {"this_calculation": ["VASP, AM05 single point, 40 runs (spin-polarised): from 58 s (20 atoms, 64 k-points, light settings) to 35 min (80 atoms, 16 k-points, light settings) on 32 vCPUs, summing to 3.2 h.", "The learned potential PET-OMat, finite-difference Hessian to precondition DFT's relaxation, 9 runs: from 5 s (20 atoms) to 9 s (40 atoms) on 4 vCPUs (AMD EPYC), summing to 64 s.", "VASP, AM05 relaxation, 9 runs (spin-polarised): from 6.2 min (20 atoms, 96 k-points, 6 steps) to 93 min (40 atoms, 54 k-points, 9 steps) on 32 vCPUs, summing to 4.5 h.", "VASP, AM05 single point with band energies (40 atoms, 48 k-points, bands at 98 k-points, spin-polarised): 62 min on 32 vCPUs (AMD EPYC).", "Together these used 279 vCPU-hours."]}}